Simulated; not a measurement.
{"formula": "Bi3SbO7", "space_group": "P-1", "property": "point defect", "of": {"defect": "Sb on Bi's site", "site": ["Bi", "2i", 0.2647, 0.4962, 0.8777]}, "method": {"name": "DD-RSH-CAM supercell at one k-point, with the atoms held where r²SCAN left them after a search in PBEsol, and corrected for its size", "program": "VASP 6.6.1, with our DFT code for the band gap and the permittivities, and pydefect 0.10.1 for the correction"}, "notes": ["VASP then ran DD-RSH-CAM on four of the defect's structures and on the perfect cell, with the atoms held. Those are the states that were stable in r²SCAN or might become so, and the hybrid hasn't tested any other charge. The valence-band top is the perfect cell's highest level, moved by r²SCAN's step from its k-point to the true top, and the gap of 4.2 eV is DD-RSH-CAM's by our DFT code. These values leave out spin–orbit coupling, which narrows the ground state's gap by 0.25 eV. DD-RSH-CAM's share of exact exchange falls from 100% at short range to 19% at long range, which is the inverse of the crystal's electronic permittivity, and is half way between at 0.4 Å.", "An electron that might trap itself beside it wasn't sought. Only the nearest neighbours are listed, so longer bonds may be left out.", "In our tests on nine oxides of Zn, Cd or main-group metals, DD-RSH-CAM's gap was always wider than the measured one, by 0.7 eV on average. So this gap may be too wide, and levels may lie nearer one edge or both than is given.", "The remaining notes are on the crystal's structure and ground state.", "With spin–orbit coupling a gap in r²SCAN is usually too narrow, so it needn't be nearer the real one than the gap without."], "caution": "Some of these results are doubtful; see the notes after them.", "structure": {"cell": {"a": 6.643, "b": 7.032, "c": 7.62, "alpha": 73.5, "beta": 89.24, "gamma": 75.84}, "sites": [["Bi", "2i", 0.2611, 0.543, 0.3678], ["Bi", "2i", 0.2647, 0.4962, 0.8777], ["Bi", "2i", 0.4883, 0.009, 0.2557], ["Sb", "1a", 0, 0, 0], ["Sb", "1b", 0, 0, 0.5], ["O", "2i", 0.0942, 0.9279, 0.2687], ["O", "2i", 0.1118, 0.7026, 0.6189], ["O", "2i", 0.1141, 0.7017, 0.0355], ["O", "2i", 0.2738, 0.0576, 0.524], ["O", "2i", 0.2741, 0.0499, 0.9424], ["O", "2i", 0.4703, 0.3775, 0.1839], ["O", "2i", 0.4722, 0.3381, 0.6371]], "relaxed_in": "r²SCAN", "starting_structure": "a measured one from the Crystallography Open Database"}, "values": {"host_band_gap_eV": 4.18, "stable_charges": [2, 0], "further_charges_may_be_stable": true, "transition_levels": [{"charges": "+2/0", "above_valence_band_eV": 1.64, "below_conduction_band_eV": 2.54}]}, "ground_state": {"method": "r²SCAN", "program": "our DFT code", "energy_above_hull_meV_per_atom": 0, "magnetic_order": "none"}, "notes_on_the_results": {"notes": ["Charges from +2 to −2 were calculated, in a supercell of 66 atoms whose images lie 10.0 Å apart. There, at one mean-value k-point, away from Γ, VASP relaxed 18 defect structures with PBEsol, and then, with r²SCAN, the best at each charge that the defect held. A relaxation stops, often at its first step in the second functional, once it is predicted to gain under 4 meV more in the first or 8 meV in the second, and that gain is counted. One that runs out of steps may have up to 50 meV left. The size correction (after Kumagai and Oba) uses a static permittivity of 18 to 54 by axis. Of three sites it is on the one that is lowest at a charge of 0, by 0.26 and 0.31 eV in PBEsol. Its other charges were started only there, and on another site its levels may differ.", "As the Fermi level rises through the gap, the defect's charge seems to go from +2 to 0. (+2/0) lies 1.64 eV above the valence-band top and 2.54 eV below the conduction-band bottom. It takes more than one electron at once (negative U), and there the charge +1 lies 0.37 eV higher. No negative state was found to be stable in the gap.", "Counting from the valence-band top, the study from r²SCAN's energies, in HSE06's gap of 3.5 eV, has (+2/0) at 1.18 eV. That puts (+2/0) 2.35 eV below HSE06's conduction-band bottom.", "At a charge of 0, it has 5 O at 2.00 to 2.70 Å, where Bi had 5 O at 2.15 to 2.61 Å. At a charge of +2, it has 5 O at 1.96 to 2.03 Å, where Bi had 5 O at 2.15 to 2.61 Å, and lies 0.4 Å off the site, and 4 O atoms have moved 0.6 to 0.7 Å towards the defect's site.", "At a charge of 0, DD-RSH-CAM leaves a force of 1.5 eV/Å, net of any in the perfect cell, on an atom, so that state might gain up to some tenths of an eV by relaxing.", "The study in r²SCAN has these doubts, which the hybrid hasn't tested. A separate search, for the crystal's doping limits, found this defect lower, with a formation energy at the valence-band top of −3.00 eV at a charge of +2, though perhaps on another site. So a stable charge or a level may be missing or wrong here.", "The remaining notes are on the crystal's structure and ground state.", "Without spin–orbit coupling, a wide gap in r²SCAN of an oxide of Bi is typically within about 10% of the measured edge of absorption."], "on_the_method": {"known_error": "This sort of defect wasn't checked systematically, but donors' levels deeper than 0.1 eV were 0.4 eV from measured ones on average, and anion vacancies' 0.2 eV."}}, "run_times": {"this_property": ["Our DFT code, r²SCAN DFPT permittivity and Born charges with their ground state (22 atoms, 48 k-points, further k-points of its own for the field's response): 4 s on one H100 GPU.", "Our DFT code, RPA@r²SCAN dielectric matrix at one q-point with its ground state (22 atoms, 2 k-points, 1,378 empty bands, 150 eV screening cutoff): 32 s on 16 vCPUs (AMD EPYC).", "Our DFT code, DD-RSH-CAM single point (22 atoms, 36 k-points): 2.4 min on 16 vCPUs (AMD EPYC).", "Our DFT code, DD-RSH-CAM's screened stand-in single point with band energies (22 atoms, 36 k-points, bands at 3 k-points): 6.4 min on 16 vCPUs (AMD EPYC).", "Our DFT code, r²SCAN single point (22 atoms, 36 k-points): 13 s on 4 vCPUs (Intel Xeon 6975P-C).", "Our DFT code, HSE06 single point with band energies (22 atoms, 36 k-points, bands at 3 k-points): 4.4 min on 16 vCPUs (AMD EPYC).", "Our DFT code, r²SCAN single point with band energies (22 atoms, 60 k-points, bands at 4 k-points): 10 s on 16 vCPUs (AMD EPYC).", "Our DFT code, r²SCAN DFPT Γ-point phonons, permittivity and Born charges with their ground state (22 atoms, 48 k-points, further k-points of its own for the field's response): 2.1 min on 16 vCPUs (AMD EPYC).", "pydefect, finite-size charge corrections, 24 runs: 2 to 3 s each on 4 vCPUs (AMD EPYC), summing to 62 s.", "Its runs, timed or not, include those on the perfect crystal, and the semilocal search for the defect's structures."]}}